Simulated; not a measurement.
{"formula": "DyAgSn", "space_group": "P6_3mc", "property": "optical response and colour of a metal", "method": {"name": "r²SCAN", "program": "our DFT code", "known_error": "In our tests on 21 metals, its reflectance near 633 nm missed the measured one by 4 percentage points in the median, but by 19 to 28 in copper, TiN and AuAl₂, and in an earlier test by 38 in VN."}, "notes": ["The spectrum is that of independent particles, without local fields or spin–orbit coupling. The free electrons' damping isn't calculated, but taken as 0.1 eV. The transitions between bands are smeared by 0.1 eV, and their lifetimes, which would smooth peaks and dips, are left out.", "A reflectance is a flat surface's at normal incidence, and the colour is that of its mirror reflection in daylight. They and ε are means over polarisations. The film is free-standing and has that mean ε, and the sunlight is AM1.5G. The sphere is far smaller than the wavelength, and a value for a range is a mean over photon energy. The dip is the lowest clear local minimum from 390 to 750 nm, and its place is only rough.", "r²SCAN puts the filled d bands of Ag too high, so any transitions from them begin too low, in a true metal by some tenths of an eV. The 4f electrons of Dy are held in the core, so every transition from or to them is missing.", "The lowest plasmon is taken as the first energy at which ε₁ rises through zero with an ε₂ under 2, or under 5 if that zero is sharp. The strongest peak of energy loss can lie far higher. Over 8 eV ε₁ often grazes zero, so the plasmon can be many eV wide, and another zero could have counted. Its energy hasn't been tested against measurement.", "The remaining notes are on the crystal's structure and ground state.", "Dy is calculated as trivalent, with its 4f electrons held in the core, so their moment and levels are left out. Its PAW file is pslibrary's, regenerated with an added f projector that was set by agreement with VASP.", "The ground state's values with spin–orbit coupling are our DFT code's without it, plus the changes that VASP finds in r²SCAN, since our DFT code can't add it with our PAW files that hold 4f electrons in the core."], "caution": "The crystal's structure or ground state is in some doubt; see the notes after the results.", "values": {"unscreened_plasma_energy_of_free_electrons_eV": 1.91, "least_unscreened_plasma_energy_over_polarisations_eV": 1.33, "polarisation_of_plasmon_and_onset": "across c", "lowest_plasmon_eV": 13.1, "interband_onset_eV": null, "reflectance_percent": {"450 nm": 47, "550 nm": 55, "633 nm": 58, "650 nm": 57}, "permittivity_at_633_nm": {"ε1": 13, "ε2": 34}, "dip_in_reflectance": {"wavelength_nm": 410, "reflectance_percent": 44}, "interband_ε2": {"0.5 eV": 3.4, "0.75 eV": 4.6, "1 eV": 20, "1.25 eV": 15, "1.5 eV": 15, "2 eV": 33, "3 eV": 13, "5 eV": 8.5}, "colour_CIELAB": {"L*": 79, "a*": 0, "b*": 8, "C*": 8}, "sunlight_absorbed_by_an_opaque_piece_percent": 50, "daylight_through_a_10_nm_film_percent": 18, "width_of_hyperbolic_range_eV": 0.02, "absorption_of_a_small_sphere_in_water_um2_per_um3": {"400 to 700 nm": 13, "700 to 1350 nm": 2.7}, "mean_interband_ε2_from_800_to_2500_nm": 12}, "structure": {"cell": {"a": 4.695, "c": 7.413}, "sites": [["Dy", "2a", 0, 0, 0], ["Ag", "2b", "1/3", "2/3", 0.1829], ["Sn", "2b", "1/3", "2/3", 0.7798]], "relaxed_in": "r²SCAN", "starting_structure": "a calculated one from the Materials Project"}, "ground_state": {"method": "r²SCAN", "program": "our DFT code", "energy_above_hull_meV_per_atom": 0, "magnetic_order_without_4f_moments": "none"}, "notes_on_the_results": {"notes": ["The free electrons' plasma energy is 1.91 eV (2.1 across c and 1.3 along c). The plasmon is given for light polarised across c, where the crystal conducts best. That polarisation's ε₁ first rises through zero at 0.41 eV, but with an ε₂ of 11 that is too damped to count as a plasmon. The lowest zero that is sharp, or has little loss, is the plasmon at 13.10 eV.", "Up to 8 eV, the mean ε₂ of the transitions between bands has local peaks of 18 at 1.0 eV and 34 at 2.0 eV. For light polarised across c, the ε₂ of the transitions between bands is already over 1 at 0.3 eV, the lowest energy that is looked at, so no onset is given. A clear window, in which it stays under 1 just above the plasmon, is looked for only where the plasmon lies under 5 eV.", "At 633 nm, depending on the polarisation, it reflects 56% across c and 61% along c, a contrast of 4 points by the unrounded values.", "The absorption of a small sphere of it in water has no strong, clear peak between 0.5 and 5 eV, but rises to 64 μm² per μm³ by 5 eV. The sphere's plasmon needs ε₁ near −3.5 and a small ε₂.", "From 2.22 eV to 3.94 eV, ε₁ is negative for one polarisation and positive for another, and that is the widest of several such stretches. But to count as hyperbolic it has to be larger in size than ε₂ in both, and no such range is 0.05 eV wide. Within that stretch it comes nearest at 2.75 eV, where ε is 3.6 + 14i across c and −3.9 + 15i along c.", "The remaining notes are on the crystal's structure and ground state.", "Learned potentials relaxed some other structures of this formula and put them higher, and DFT didn't calculate them, so one may still be lower."]}, "run_times": {"this_property": ["Our DFT code, r²SCAN single point with independent-particle optics (6 atoms, 486 k-points, 50 empty bands): 16 min on 4 vCPUs (AMD EPYC)."]}}